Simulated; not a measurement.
{"formula": "Nb10Mo", "space_group": "C2/m", "property": "relaxed structure and formation energy", "method": {"name": "r²SCAN", "program": "dft", "known_error": "On alloys and other crystals with few anions or none in our tests, it missed measured formation enthalpies by 0.05 eV per atom and volumes by 1.5% on average. Its competing phases and elements may have used one too. Put on one zero, their energies agreed within 0.13 meV per atom in nine of ten, but about one magnetic run in fifty ended in another state."}, "notes": ["A learned potential took the relaxation's first steps, and DFT finished it. No distortion of lower symmetry was looked for, except any that an order of spins or orbitals brings, so the crystal may be unstable against one.", "The hull is built from a list of measured and predicted phases of these elements, in the same method. Most of those were relaxed by a learned potential and then loosely by DFT, which in a few left the potential's cell as it was.", "In our tests the cohesive energies of 22 transition metals missed by 0.4 eV per atom on average, and a compound carries its elements' errors in proportion.", "The states at the Fermi level are averaged over about 0.1 eV.", "A label such as Nb1 counts that element's sites, in the structure's order.", "The formation energy is relative to bcc Nb and bcc Mo.", "Our list of phases has no other structure of this formula, so none was compared."], "values": {"formation_energy_eV_per_atom": -0.022, "energy_above_hull_meV_per_atom": 5, "cohesive_energy_eV_per_atom": 6.38, "band_gap_eV": 0.0, "states_at_fermi_level_per_eV_per_atom": 1.22, "unenhanced_sommerfeld_coefficient_mJ_per_K2_per_mol_of_atoms": 2.89, "density_g_per_cm3": 8.71, "volume_Å3_per_atom": 17.77, "magnetic_order": "none", "dimensions_of_bonding": 3, "is_polar": false, "nearest_neighbours_Å": {"Nb–Mo": 2.76, "Nb–Nb": 2.77}, "neighbours": {"Nb1": "1 Mo at 2.76 Å and 13 Nb at 2.79 to 3.36 Å", "Nb2": "1 Mo at 2.77 Å and 13 Nb at 2.82 to 3.31 Å", "Nb3": "13 Nb (8 at 2.77 to 2.90 and 5 at 3.29 to 3.31 Å) and 1 Mo at 3.31 Å", "Nb4": "12 Nb at 2.82 to 3.36 Å and 2 Mo at 2.86 Å", "Nb5": "12 Nb (8 at 2.77 to 2.87 and 4 at 3.30 to 3.31 Å) and 2 Mo at 3.30 Å", "Mo": "14 Nb (8 at 2.76 to 2.86 and 6 at 3.30 to 3.31 Å)"}, "lowest_mixture_of_other_formulas": [{"formula": "Nb", "share_of_atoms": 0.727}, {"formula": "Nb2Mo", "space_group": "I4/mmm", "share_of_atoms": 0.273, "formation_energy_eV_per_atom": -0.1, "structure_is_from": "Alexandria"}], "energy_above_that_mixture_meV_per_atom": 5}, "structure": {"cell": {"a": 13.439, "b": 4.707, "c": 7.079, "beta": 119.21}, "sites": [["Nb", "4i", 0.0896, 0, 0.4439], ["Nb", "4i", 0.1792, 0, 0.9113], ["Nb", "4i", 0.2741, 0, 0.3651], ["Nb", "4i", 0.3661, 0, 0.8213], ["Nb", "4i", 0.4525, 0, 0.273], ["Mo", "2a", 0, 0, 0]], "relaxed_in": "r²SCAN", "before_relaxation": {"source": "a guess, made by putting other elements into another crystal's structure, and relaxing or resizing it with learned potentials", "space_group": "C2/m", "cell": {"a": 13.587, "b": 4.675, "c": 7.19, "beta": 119.85}, "sites": [["Nb", "4i", 0.0896, 0, 0.4462], ["Nb", "4i", 0.1798, 0, 0.9128], ["Nb", "4i", 0.274, 0, 0.3667], ["Nb", "4i", 0.368, 0, 0.8237], ["Nb", "4i", 0.4532, 0, 0.2728], ["Mo", "2a", 0, 0, 0]]}}, "notes_on_the_results": {"notes": ["The relaxed crystal is itself among the listed phases, one built by analogy with a form of Nb₈W₂Mo.", "No lower state came from starting with parallel or opposed spins."]}, "run_times": {"relaxation_and_ground_state": ["The learned potential PET-MAD, first guess at the structure, which DFT may not use (11 atoms): 19 s on 4 vCPUs (AMD EPYC).", "r²SCAN single point, 2 runs (11 atoms): 12 s (50 k-points, spin-polarised) and 26 s (200 k-points, light settings) on 4 vCPUs.", "r²SCAN single point, 21 runs (11 atoms): from 6 s to 19 s (both of those: 200 k-points, spin-polarised, light settings) on 16 vCPUs, summing to 3.9 min.", "r²SCAN relaxation, 2 runs (11 atoms): 12 s (192 k-points, 5 steps) and 29 s (525 k-points, 6 steps) on 16 vCPUs (AMD EPYC).", "r²SCAN single point with band energies (11 atoms, 240 k-points, bands at 296 k-points): 14 s on 16 vCPUs (AMD EPYC).", "Together these used 81 vCPU-minutes."]}}